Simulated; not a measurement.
{"film": "amorphous SiOₓ with x = 1.5", "guest": "Ti", "method": "Plane-wave PAW DFT in our DFT code, at Γ, in fixed periodic cells with one added atom of the guest. Many starts were proposed by a learned potential, and r²SCAN found every structure here, with a cutoff of 330 eV, coarse grids and a held total spin. Energies are single points at those structures, with a free spin and the program's search for lower electronic states, in r²SCAN, r²SCAN+rVV10 and PBEsol at 570 eV, and in HSE06 and DD-PBE0 at 510 eV. (The cutoffs are smooth, and the program's warnings quote their upper ends, 10% higher.) Another method may prefer another site, spin or path than r²SCAN's. DD-PBE0 is PBE0 with 1/ε∞ of exact exchange, here 0.39. A full shell with a wide gap was tested for a magnetic state only in r²SCAN. There is no spin–orbit coupling, and no thermal or zero-point term. A cell's highest filled and lowest empty Kohn–Sham levels are given where they lie at the guest, shifted for its images, which can put them outside the gap.", "cells": "The film is modelled by 5 periodic cells, with no surface, which were chosen from 12 for a low energy and a wide gap. Each was built from chosen groups, with no dangling bond, by Wooten, Winer and Weaire's bond switching on our own rough springs, at a chosen 2.2 g/cm³, so its chemistry is assumed, and a deposited film has more defects. The learned potential PET-MAD-S 1.6 then relaxed each, with or without a brief anneal, and kept whichever of 60 or more local disturbances lowered it, and r²SCAN+rVV10 relaxed it to zero stress. This record uses 2 of them.", "check_against_measurements": "We found no measured energy of solution or charge level to check these against. Ten ions' bonds in silica, two silicate glasses and As₂Se₃ were a mean of 3.7% from those in X-ray absorption, and mostly too long, which missed our mark of 3%. The measured ions have compensating charges nearby, which these lack, and six are in a glass of another composition.", "known_errors": "Cells scatter by a median 0.14 eV, and in 10 trials another seed's first search moved the stablest energy by a mean of 0.15 eV (each about 6% of a typical one), and at worst by 0.65 eV. In cells four times as large, 9 energies at charge +1 moved by a mean of 0.02 eV (about 1%), 16 at +2 by 0.10 eV (2%), and 10 at higher charges by 0.25 eV (5%), and at worst by 0.53 eV. About a tenth of charged sites have a potential that is centred away from the guest, and can be further off. VASP's r²SCAN, at the same structures, differed from 21 energies of solution by a mean of 0.04 eV (1.5%). A search twice as hard found a site over 0.1 eV lower for 16 of 81 charges, and ended that much higher for 3. Real films have rarer and deeper sites, and other defects, than a few small cells do, and their density may differ.", "film_alone": {"atoms_in_a_cell": {"Si": 44, "O": 66}, "density_g_per_cm3": 2.22, "r²SCAN_permittivity_at_Γ_as_a_median_of_three_cells": {"static": 4.45, "optical": 2.58}, "gap_at_Γ_eV": {"r²SCAN": 3.25, "r²SCAN+rVV10": 3.2, "PBEsol": 2.83, "HSE06": 4.02, "DD-PBE0": 5.84}}, "definitions": "An energy of solution is that of moving one atom from its own crystal (hcp Ti, relaxed in each semilocal method on a dense mesh), or from the vacuum, to the lowest site found in a cell. Any electrons go to or from the middle of that method's gap. A real contact sets another Fermi level, and each eV higher adds the charge × 1 eV, so a negative energy needn't mean that the metal dissolves. A charge is the whole cell's, and needn't be the guest's oxidation state. Its images are corrected by Kumagai and Oba's scheme. Charges from 0 to +3 were tried. A learned potential relaxed over 100 starts in a cell, in its voids and its bonds, and at each charge r²SCAN relaxed the lowest few and some others. The guest replaces no atom, so a slow reaction with the film could end lower. A charge has values only if r²SCAN leaves no loose electron, hole or spin in the film in at least half of the cells, though the film's own bonds may take up or give a pair of electrons. A level under 0 or over the gap lies in a band. Two of the film's atoms count as bonded up to 0.33 Å over their covalent radii's sum, unless both are Si, Ge, B or P and they share two or more N, O or C neighbours. A bond is listed as broken or made only if their distance also changes by over 0.5 Å, and a metal's contacts with metals, Si or Ge aren't listed.", "stablest_charge_at_mid-gap": {"r²SCAN": "+1", "r²SCAN+rVV10": "+1", "PBEsol": "+1", "HSE06": "+1", "DD-PBE0": "+1"}, "its_mean_energy_of_solution_eV": {"from_its_crystal": {"r²SCAN": 1.69, "r²SCAN+rVV10": 1.58, "PBEsol": 2.08}, "from_the_free_atom": {"r²SCAN": -2.95, "r²SCAN+rVV10": -3.29, "PBEsol": -3.75, "HSE06": -2.59, "DD-PBE0": -2.36}}, "references'_moments_μB": {"the_free_atom": {"r²SCAN": 4.0, "r²SCAN+rVV10": 4.0, "PBEsol": 4.0, "HSE06": 2.0, "DD-PBE0": 2.0}}, "mean_charge_levels_over_the_valence_edge_eV": {"r²SCAN": {"+3/+2": -1.22, "+2/+1": 0.68, "+1/0": 1.62}, "r²SCAN+rVV10": {"+3/+2": -1.22, "+2/+1": 0.69, "+1/0": 1.61}, "PBEsol": {"+3/+2": -0.87, "+2/+1": 0.28, "+1/0": 1.49}, "HSE06": {"+3/+2": -0.84, "+2/+1": 1.32, "+1/0": 2.09}, "DD-PBE0": {"+3/+2": -0.1, "+2/+1": 2.52, "+1/0": 3.04}}, "methods_agree_on": {"the_stablest_charge": true, "the_sign_from_its_crystal": true, "the_sign_from_the_free_atom": true}, "by_charge": {"0": {"mean_from_its_crystal_eV": {"r²SCAN": 1.7, "r²SCAN+rVV10": 1.6, "PBEsol": 2.16}, "mean_from_the_free_atom_eV": {"r²SCAN": -2.95, "r²SCAN+rVV10": -3.28, "PBEsol": -3.67, "HSE06": -2.51, "DD-PBE0": -2.24}, "r²SCAN_lowest_sites": {"cell 1": {"film's_bonds_changed": {"broken": {"Si–Si": 1, "Si–O": 2}, "made": {"Si–O": 1, "Si–Si": 1}}, "neighbours_Å": "O 1.87, O 2.23, O 2.35, Si 2.54, O 2.78", "cell's_moment_μB": 2.0, "guest's_Hirshfeld_moment_μB": 1.69, "highest_filled_level": {"over_the_film's_valence_edge_eV": 2.45, "share_on_the_guest": 0.74}, "atoms_within_3.6_Å_of_the_guest_xyz": "O 0.53 1.78 -0.22; O -0.32 -1.94 1.05; O -1.61 -1.42 -0.96; Si 2.21 0.12 -1.25; O -2.63 0.85 -0.30; Si -1.39 -2.76 0.02; Si -2.79 -0.36 -1.38; Si 0.68 3.33 0.04; Si 3.44 -0.03 0.60; O 2.90 1.15 1.63; Si 0.29 -2.41 2.55"}, "cell 2": {"from_its_crystal_eV": 1.47, "film's_bonds_changed": {"broken": {"Si–O": 1}}, "neighbours_Å": "O 1.85, O 2.19, O 2.42, O 2.53, Si 2.63", "cell's_moment_μB": 2.0, "guest's_Hirshfeld_moment_μB": 1.57, "highest_filled_level": {"over_the_film's_valence_edge_eV": 1.58, "share_on_the_guest": 0.76}, "lowest_empty_level": {"over_the_film's_valence_edge_eV": 2.88, "share_on_the_guest": 0.55}, "atoms_within_3.6_Å_of_the_guest_xyz": "O 1.48 -0.13 1.10; O 0.57 -0.61 -2.03; O -2.24 -0.42 -0.80; O 1.26 1.70 -1.37; Si -1.13 -1.83 1.52; Si -1.87 -2.09 -0.60; Si 0.18 -2.25 -1.77; Si 1.24 0.73 -2.70; Si 1.80 0.36 2.60; O 1.33 -2.96 -0.84; Si -3.32 0.57 -0.04; O -2.70 2.05 -0.25; O 1.53 3.08 0.81; Si 1.22 3.23 -0.75"}}}, "+1": {"mean_from_its_crystal_eV": {"r²SCAN": 1.69, "r²SCAN+rVV10": 1.58, "PBEsol": 2.08}, "mean_from_the_free_atom_eV": {"r²SCAN": -2.95, "r²SCAN+rVV10": -3.29, "PBEsol": -3.75, "HSE06": -2.59, "DD-PBE0": -2.36}, "r²SCAN_lowest_sites": {"cell 1": {"from_its_crystal_eV": 1.59, "charge_correction_in_that_eV": 0.37, "film's_bonds_changed": {"broken": {"Si–Si": 1, "Si–O": 1}, "made": {"Si–O": 1, "Si–Si": 1}}, "neighbours_Å": "O 2.12, O 2.21, O 2.28, O 2.30, O 2.57", "cell's_moment_μB": 3.0, "guest's_Hirshfeld_moment_μB": 1.97, "highest_filled_level": {"over_the_film's_valence_edge_eV": 1.05, "share_on_the_guest": 0.7}, "lowest_empty_level": {"over_the_film's_valence_edge_eV": 2.25, "share_on_the_guest": 0.66}, "atoms_within_3.6_Å_of_the_guest_xyz": "O -0.51 1.70 1.16; O 1.65 -1.37 -0.53; O -0.84 -1.45 1.54; O -1.78 -0.75 -1.25; O 1.59 1.70 -1.08; Si 1.30 -1.22 -2.20; Si 0.41 -1.02 2.61; Si 0.53 1.28 2.49; Si -1.03 -1.46 -2.59; Si 2.72 -1.60 0.77; O 1.75 -1.81 2.08; Si -1.43 2.98 0.55; Si 2.19 0.95 -2.45"}, "cell 2": {"from_its_crystal_eV": 1.8, "charge_correction_in_that_eV": 0.38, "film's_bonds_changed": {"broken": {"Si–O": 1}}, "neighbours_Å": "O 1.77, O 2.10, O 2.21, O 2.53, Si 2.66", "cell's_moment_μB": 1.0, "guest's_Hirshfeld_moment_μB": 0.91, "lowest_empty_level": {"over_the_film's_valence_edge_eV": 0.89, "share_on_the_guest": 0.76}, "atoms_within_3.6_Å_of_the_guest_xyz": "O 1.35 0.00 1.15; O 0.78 -0.73 -1.81; O -2.01 -0.58 -0.72; O 1.45 1.61 -1.31; Si -0.91 -1.97 1.54; Si -1.68 -2.28 -0.54; Si 0.42 -2.41 -1.69; Si 1.45 0.60 -2.60; O -2.41 1.84 -0.21; Si -3.14 0.42 0.01; Si 1.96 0.28 2.65; Si 1.44 3.14 -0.68; O 1.54 -3.11 -0.73; O 1.74 2.98 0.89"}}}, "+2": {"mean_from_its_crystal_eV": {"r²SCAN": 2.63, "r²SCAN+rVV10": 2.5, "PBEsol": 3.21}, "mean_from_the_free_atom_eV": {"r²SCAN": -2.01, "r²SCAN+rVV10": -2.38, "PBEsol": -2.61, "HSE06": -1.89, "DD-PBE0": -1.96}, "r²SCAN_lowest_sites": {"cell 1": {"from_its_crystal_eV": 2.41, "charge_correction_in_that_eV": 1.4, "film's_bonds_changed": {"broken": {"Si–Si": 1, "Si–O": 1}, "made": {"Si–O": 1, "Si–Si": 1}}, "neighbours_Å": "O 2.10, O 2.16, O 2.21, O 2.33, O 2.34", "cell's_moment_μB": 2.0, "guest's_Hirshfeld_moment_μB": 1.59, "highest_filled_level": {"over_the_film's_valence_edge_eV": -0.96, "share_on_the_guest": 0.7}, "lowest_empty_level": {"over_the_film's_valence_edge_eV": 0.4, "share_on_the_guest": 0.74}, "atoms_within_3.6_Å_of_the_guest_xyz": "O -0.37 1.64 1.26; O -1.68 -0.85 -1.05; O 1.64 -1.44 -0.34; O 1.61 1.46 -0.84; O -0.76 -1.50 1.63; Si 1.37 -1.40 -2.04; Si 0.43 -1.05 2.75; Si 0.58 1.26 2.67; Si -1.00 -1.61 -2.42; Si 2.28 0.77 -2.25; Si -1.36 2.93 0.69; Si 2.77 -1.69 0.93; O 1.79 -1.82 2.24; O -0.74 3.34 -0.78; Si -3.40 -0.66 -0.78; O -3.52 0.54 0.35"}, "cell 2": {"from_its_crystal_eV": 2.85, "charge_correction_in_that_eV": 1.42, "film's_bonds_changed": "none", "neighbours_Å": "O 2.22, O 2.28, O 2.33, O 2.35, O 2.36, O 2.39, O 2.48", "cell's_moment_μB": 2.0, "guest's_Hirshfeld_moment_μB": 1.75, "highest_filled_level": {"over_the_film's_valence_edge_eV": -0.93, "share_on_the_guest": 0.85}, "lowest_empty_level": {"over_the_film's_valence_edge_eV": 0.86, "share_on_the_guest": 0.49}, "atoms_within_3.6_Å_of_the_guest_xyz": "O 1.63 1.39 -0.60; O 0.29 0.03 -2.26; O 0.91 -1.95 -0.89; O -1.57 1.68 -0.45; O 1.83 0.03 1.49; O -2.14 -0.76 -0.74; O -0.47 0.08 2.43; Si -2.81 0.63 -0.15; Si 0.36 -1.60 -2.44; Si 1.38 1.31 -2.28; Si 2.76 1.12 0.62; Si 1.08 -0.26 2.95; O -2.88 0.42 1.44; Si -2.11 -0.17 2.75"}}}, "+3": {"mean_from_its_crystal_eV": {"r²SCAN": 5.48, "r²SCAN+rVV10": 5.32, "PBEsol": 5.5}, "mean_from_the_free_atom_eV": {"r²SCAN": 0.84, "r²SCAN+rVV10": 0.45, "PBEsol": -0.32, "HSE06": 0.95, "DD-PBE0": 1.06}, "r²SCAN_lowest_sites": {"cell 1": {"from_its_crystal_eV": 5.2, "charge_correction_in_that_eV": 3.16, "film's_bonds_changed": "none", "neighbours_Å": "O 2.02, O 2.07, O 2.19, O 2.19, O 2.20, O 2.22", "cell's_moment_μB": 1.0, "guest's_Hirshfeld_moment_μB": 0.92, "lowest_empty_level": {"over_the_film's_valence_edge_eV": -1.66, "share_on_the_guest": 0.8}}, "cell 2": {"from_its_crystal_eV": 5.76, "charge_correction_in_that_eV": 3.06, "film's_bonds_changed": "none", "neighbours_Å": "O 2.04, O 2.06, O 2.06, O 2.16, O 2.21, O 2.23", "cell's_moment_μB": 1.0, "guest's_Hirshfeld_moment_μB": 0.95, "lowest_empty_level": {"over_the_film's_valence_edge_eV": -1.9, "share_on_the_guest": 0.76}, "atoms_within_3.6_Å_of_the_guest_xyz": "O -1.59 0.45 1.21; O 0.65 1.87 0.58; O -0.80 0.72 -1.76; O 1.25 -0.48 -1.70; O -0.93 -1.80 0.88; O 2.18 0.01 0.50; Si 2.52 -1.02 -0.77; Si 2.25 1.59 1.04; Si -2.18 -1.01 1.71; Si 0.52 0.55 -2.86; Si -2.47 1.83 0.59; Si -0.55 3.14 0.64; Si -2.48 1.26 -1.71; O 2.26 -2.48 -0.22"}}}}, "doubts": ["Some of these results are doubtful; see the notes after them."], "notes_on_the_results": {"doubts": ["At charge 0 in cell 1, the film ends 0.75 eV lower in r²SCAN once the guest is taken out again, and that gain isn't counted.", "At charge +1 in cell 1, in r²SCAN, r²SCAN+rVV10, PBEsol, HSE06 and DD-PBE0, much of the spin lies in the film, away from the guest.", "At charge +1 in cell 1, the film ends 0.75 eV lower in r²SCAN once the guest is taken out again, and that gain isn't counted.", "At charge +2 in cell 1, the film ends 0.75 eV lower in r²SCAN once the guest is taken out again, and that gain isn't counted.", "At charge +3 in cell 1, a site that was lower only by the film's own settling was passed over."]}, "run_times": ["the guest's starting places, by geometry alone, 2 runs: 10 to 13 s each on 4 vCPUs (AMD EPYC 9755, AMD EPYC 9845).", "relaxations with a learned potential, and not DFT, 16 runs (111 atoms): 3 to 21 s each on one shared H100.", "relaxations at each charge, in r²SCAN at the searches' cutoff, in our DFT code, 2 runs (111 atoms): 199 to 271 s each on one H100.", "single points in r²SCAN, then r²SCAN+rVV10, then PBEsol, with the search for lower states, in our DFT code, 10 runs (110 to 111 atoms): 56 to 343 s each on 8 vCPUs (AMD EPYC, AMD EPYC 9755).", "single points in HSE06, then DD-PBE0, with the search for lower states, in our DFT code, 2 runs (110 atoms): 13 to 14 s each on one H200.", "relaxations at each charge, in r²SCAN at the searches' cutoff, in our DFT code (111 atoms): 1,827 s on 4 vCPUs (AMD EPYC 9755).", "relaxations of the film with the guest taken out, in r²SCAN at the searches' cutoff, in our DFT code, 6 runs (110 atoms): 59 to 495 s each on 4 vCPUs (AMD EPYC, AMD EPYC 9755).", "single points in r²SCAN, with the search for lower states, in our DFT code, 4 runs (110 atoms): 51 to 243 s each on 8 vCPUs (AMD EPYC 9755).", "single points in HSE06, then DD-PBE0, with the search for lower states, in our DFT code, 8 runs (111 atoms): 29 to 53 s each on one H100.", "the free atom in r²SCAN, in our DFT code (1 atoms): 245 s on 8 vCPUs (AMD EPYC).", "the free atom in r²SCAN+rVV10, in our DFT code (1 atoms): 95 s on 8 vCPUs (AMD EPYC).", "the free atom in PBEsol, in our DFT code (1 atoms): 60 s on 8 vCPUs (AMD EPYC).", "the free atom in HSE06, in our DFT code (1 atoms): 80 s on 8 vCPUs (AMD EPYC).", "the free atom in DD-PBE0, in our DFT code (1 atoms): 183 s on 8 vCPUs (AMD EPYC 9755).", "the guest's own crystal, relaxed in r²SCAN, in our DFT code (2 atoms): 14 s on 8 vCPUs (AMD EPYC).", "the guest's own crystal, relaxed in r²SCAN+rVV10, in our DFT code (2 atoms): 18 s on 8 vCPUs (AMD EPYC).", "the guest's own crystal, relaxed in PBEsol, in our DFT code (2 atoms): 10 s on 8 vCPUs (AMD EPYC)."]}